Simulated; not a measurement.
{"material": "5 layers of WSe₂, stacked as AbA BaB AcA BaB AbA", "series": ["5 layers of WSe₂: the stacking changes"], "method": "Plane-wave PAW DFT in VASP, with static nuclei and a dipole correction, for a free-standing stack. It's relaxed in r²SCAN+rVV10 at 380 eV and 12×12 k-points, and again in each of rev-vdW-DF2, optB86b-vdW and LDA, on that method's own lattice. The lattice is the lone layer's. HSE06-D3(BJ) gives single points on the r²SCAN+rVV10 structures, at 350 eV and 6×6 k-points. Levels are generalised Kohn–Sham ones, on the mesh and the lines of symmetry, or for HSE06 on its mesh and at the main method's edges and valleys. Spin–orbit coupling is left out unless it's named, and starts with spin were tried in r²SCAN+rVV10. Each layer's type of structure is assumed, and it may never have been made in that form. The stacking is chosen, and keeps its threefold symmetry. It needn't be the lowest. The FFT grids are set by hand, so that compared runs share them, and VASP warns wherever one is under its accurate size.", "definitions": "A stacking's letters are its planes' sites from the bottom, with capitals for the anions and a space between layers. Two layers are parallel if the sites run the same way from the first plane of each to its second. The binding energy is against the layers alone on the same lattice, per area of one interface, and a spacing is between the facing planes of atoms. The potential's step is the electrostatic potential in the vacuum above less that below, and so is positive where the dipole points up. An electron's vacuum level is that much higher below than above. The polarisation is the dipole per area, which is ε₀ times the step. The moved electrons are those that cross the middle of a gap as the layers are put together.", "known_errors": ["Against measurements, r²SCAN+rVV10's mean absolute error, as a share of their mean, is 16% for the steps of BN's and four dichalcogenides' parallel stacks of 2 to 6 layers (chiefly Wang et al., arXiv:2108.07659, and Cao et al., arXiv:2407.20303; 14 values, mostly too low; 18% in changes between like cases, with 13 of 16 the right way; mark met); 0.3% for hexagonal layers' lattice constants, against their bulk crystals' (11 values, mostly too high; 2.2% in changes between like cases, with 53 of 53 the right way; mark met); 1.6% for the distances between layers' middles, against their bulk crystals' (13 values, mostly too high; 3.4% in changes between like cases, with 67 of 67 the right way; mark met). The marks are our own, and were set beforehand.", "r²SCAN+rVV10's steps are 10% off measured ones in bilayers and 20% in thicker stacks, for BN and dichalcogenides. It puts MoS₂'s above those of WS₂, MoSe₂ and WSe₂, where the one study of all four puts it lowest.", "The LDA has no long-range dispersion. Its binding energies in an early sample of bilayers differ from r²SCAN+rVV10's by 34% (144 cases, mostly below, and 50% at worst).", "Band edges and gaps weren't checked against measurements. These methods' gaps, HSE06's included, are usually under a free layer's quasiparticle gap."], "layers": [{"layer": "WSe₂", "structure": "trigonal prismatic (H)", "r²SCAN+rVV10": {"own_lattice_constant_A": 3.303, "strain_percent": 0.0, "size_of_its_own_step_V": 0.0}}], "each_layer_against_the_one_below": ["antiparallel", "parallel", "parallel", "antiparallel"], "lattice_constant_A": {"r²SCAN+rVV10": 3.303, "rev-vdW-DF2": 3.299, "optB86b-vdW": 3.297, "LDA": 3.252}, "binding_energy_meV_per_A2": {"r²SCAN+rVV10": 22.2, "LDA": 12.93}, "spacings_from_the_bottom_A": {"r²SCAN+rVV10": [3.267, 3.273, 3.273, 3.267], "rev-vdW-DF2": [3.177, 3.186, 3.186, 3.177], "optB86b-vdW": [3.188, 3.199, 3.199, 3.188], "LDA": [3.066, 3.09, 3.09, 3.066]}, "potential's_step_mV": {"r²SCAN+rVV10": 0.0, "rev-vdW-DF2": 0.0, "optB86b-vdW": 0.0, "LDA": 0.0, "HSE06-D3(BJ)": -0.1}, "methods_agree_on_its_sign": "too small to tell", "polarisation_pC_per_m": {"r²SCAN+rVV10": 0.0, "rev-vdW-DF2": 0.0, "optB86b-vdW": 0.0, "LDA": 0.0, "HSE06-D3(BJ)": -0.001}, "rise_of_the_mean_potential_at_the_atoms_from_each_layer_to_the_next_mV": {"r²SCAN+rVV10": [6.8, -46.4, 46.4, -6.8], "rev-vdW-DF2": [9.2, -50.4, 50.4, -9.2], "rev-vdW-DF2 with spin–orbit coupling": [8.8, -49.5, 49.5, -8.8], "optB86b-vdW": [8.2, -48.0, 48.0, -8.2], "LDA": [12.1, -61.7, 61.7, -12.1], "HSE06": [7.1, -43.8, 43.8, -7.1]}, "electrons_moved_up_across_each_gap_1e12_per_cm2": {"r²SCAN+rVV10": [-0.11, 1.46, -1.46, 0.11]}, "gap_eV": {"r²SCAN+rVV10": 1.235, "rev-vdW-DF2": 1.043, "rev-vdW-DF2 with spin–orbit coupling": 0.915, "optB86b-vdW": 1.069, "LDA": 0.958, "HSE06": 1.628}, "valence_and_conduction_edges_against_the_vacuum_above_eV": {"r²SCAN+rVV10": [-5.047, -3.812], "rev-vdW-DF2": [-5.065, -4.023], "rev-vdW-DF2 with spin–orbit coupling": [-5.011, -4.096], "optB86b-vdW": [-5.03, -3.961], "LDA": [-5.04, -4.082], "HSE06": [-5.223, -3.595]}, "their_places": {"r²SCAN+rVV10": ["Γ, with 4%, 24%, 42%, 24% and 4% on the layers from the bottom", "0.53 of the way from Γ to K, with 12%, 26%, 23%, 26% and 12% on the layers from the bottom"], "rev-vdW-DF2 with spin–orbit coupling": ["Γ, with 4%, 24%, 44%, 24% and 4% on the layers from the bottom", "0.56 of the way from Γ to K, with 7%, 29%, 28%, 29% and 7% on the layers from the bottom"], "HSE06": ["Γ, with 4%, 25%, 42%, 25% and 4% on the layers from the bottom", "0.53 of the way from Γ to K, with 12%, 26%, 24%, 26% and 12% on the layers from the bottom"]}, "r²SCAN+rVV10_structure": {"cell_A": [[2.8606, -1.6516, 0.0], [2.8606, 1.6516, 0.0], [0.0, 0.0, 44.0]], "fractional_positions": {"Se": "0.0000 0.0000 0.1618; 0.0000 0.0000 0.2376; 0.3333 0.3333 0.3119; 0.3333 0.3333 0.3877; 0.0000 0.0000 0.4621; 0.0000 0.0000 0.5379; 0.3333 0.3333 0.6123; 0.3333 0.3333 0.6881; 0.0000 0.0000 0.7624; 0.0000 0.0000 0.8382", "W": "0.3333 0.3333 0.1997; 0.0000 0.0000 0.3498; 0.6667 0.6667 0.5000; 0.0000 0.0000 0.6502; 0.3333 0.3333 0.8003"}}, "run_times": ["r²SCAN+rVV10 relaxation in VASP, 3 runs (3 atoms): 64 to 112 s each on 8 vCPUs (AMD EPYC).", "r²SCAN+rVV10 relaxation in VASP (15 atoms): 790 s on 16 vCPUs (AMD EPYC).", "r²SCAN+rVV10 single point and bands in VASP (15 atoms): 308 s on 32 vCPUs (AMD EPYC).", "rev-vdW-DF2 relaxation in VASP, 2 runs (3 atoms): 71 to 74 s each on 8 vCPUs (AMD EPYC).", "rev-vdW-DF2 relaxation in VASP (15 atoms): 284 s on 16 vCPUs (Intel Xeon).", "rev-vdW-DF2 single point and bands in VASP (15 atoms): 234 s on 16 vCPUs (AMD EPYC).", "rev-vdW-DF2 single point and bands with spin–orbit coupling in VASP (15 atoms): 1,389 s on 32 vCPUs (AMD EPYC).", "optB86b-vdW relaxation in VASP, 2 runs (3 atoms): 71 to 81 s each on 8 vCPUs (AMD EPYC, Intel Xeon).", "optB86b-vdW relaxation in VASP (15 atoms): 341 s on 16 vCPUs (AMD EPYC).", "optB86b-vdW single point and bands in VASP (15 atoms): 295 s on 16 vCPUs (AMD EPYC).", "LDA relaxation in VASP, 2 runs (3 atoms): 26 to 29 s each on 8 vCPUs (AMD EPYC).", "LDA relaxation in VASP (15 atoms): 246 s on 16 vCPUs (AMD EPYC).", "LDA single point and bands in VASP (15 atoms): 518 s on 16 vCPUs (AMD EPYC).", "r²SCAN+rVV10 single points with spin in VASP (15 atoms): 1,230 s on 16 vCPUs (Intel Xeon).", "r²SCAN+rVV10 single points of the layers, together and alone, in VASP (15 atoms): 712 s on 16 vCPUs (AMD EPYC).", "HSE06-D3(BJ) single point in VASP (15 atoms): 1,268 s on 32 vCPUs (AMD EPYC)."]}